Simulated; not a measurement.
{"formula": "In3AlAs4", "space_group": "P-43m", "property": "point defect", "of": {"defect": "As vacancy"}, "method": {"name": "r²SCAN+rVV10 supercell at one k-point, searched from several starting structures in PBEsol, corrected for its size, and set against HSE06's band edges, with the energies of the states that are stable or nearly so from a larger supercell of 96 atoms", "program": "VASP 6.6.1, with our DFT code for the band edges and the permittivity, and pydefect 0.10.1 for the correction", "known_error": "Seven anion vacancies' levels were 0.6 eV from measured ones on average; formation energies were 0.5 eV off for Schottky and Frenkel pairs, nearly all in halides, and a like calculation of neutral oxygen vacancies was 0.8 eV off; those tests had no larger supercell."}, "notes": ["Charges from +3 to −3 were calculated, in a supercell of 48 atoms whose images lie 10.3 Å apart. There, at one mean-value k-point, away from Γ, VASP relaxed 19 defect structures with PBEsol, and then, with r²SCAN+rVV10, the best at each charge that the defect held. A relaxation stops, often at its first step in the second functional, once it is predicted to gain under 4 meV more in the first or 8 meV in the second, and that gain is counted. One that runs out of steps may have up to 50 meV left. The size correction (after Kumagai and Oba) uses a static permittivity of 13.6."], "caution": "Some of these results are doubtful; see the notes after them.", "values": {"host_band_gap_eV": 1.03, "stable_charges": [1, -1], "further_charges_may_be_stable": true, "transition_levels": [{"charges": "+1/-1", "above_valence_band_eV": 0.81, "below_conduction_band_eV": 0.22}], "formation_energy_with_fermi_level_at_valence_band_top_eV": {"+3": 1.71, "+2": 1.86, "+1": 1.56, "0": 2.42, "-1": 3.18, "-2": 4.81}, "formation_energy_with_fermi_level_in_mid_gap_eV": 2.08, "growth_for_these_energies": {"favours_the_defect": "most", "chemical_potentials_from_elements_at_0_K_eV": {"As": -0.72}, "in_equilibrium_with": ["the phases into which the crystal would decompose, in its place", "elemental In", "solid InAlAs₂ from Alexandria"]}, "opposite_growth": {"chemical_potentials_from_elements_at_0_K_eV": {"As": 0.0}, "in_equilibrium_with": ["the phases into which the crystal would decompose, in its place", "elemental As"], "adds_to_formation_energy_eV": 0.72}, "capture_of_a_carrier": {"charge_before": -1, "captures": "hole", "zero_phonon_line_eV": 0.76, "relaxation_energy_eV": 0.38, "mean_phonon_energy_meV": 12, "huang_rhys_factor": 30.8, "classical_barrier_to_nonradiative_capture_eV": 0.1, "emission_peak_if_radiative_eV": 0.38, "emission_width_at_300_K_eV": 0.33}}, "structure": {"cell": {"a": 5.972}, "sites": [["In", "3c", 0, 0.5, 0.5], ["Al", "1a", 0, 0, 0], ["As", "4e", 0.2391, 0.2391, 0.2391]], "relaxed_in": "r²SCAN+rVV10", "starting_structure": "an ordered model of a disordered alloy, made by putting other elements into a structure from the Materials Project or the Crystallography Open Database and relaxing it with the learned potential PET-OMat"}, "ground_state": {"method": "r²SCAN+rVV10", "program": "our DFT code", "energy_above_hull_meV_per_atom": 8, "magnetic_order": "none"}, "notes_on_the_results": {"notes": ["Aligned by the mean electrostatic potential, HSE06's valence-band top lies 0.16 eV below r²SCAN+rVV10's, and its conduction-band bottom 0.13 eV above r²SCAN+rVV10's, whose gap is 0.74 eV with the supercell's settings. Unless it is said below, a deep level stays put while those edges move, so its depth changes by that edge's shift.", "With r²SCAN+rVV10, VASP also relaxed the states that are stable or nearly so in a larger supercell, of 96 atoms whose images lie 14.6 Å apart, and corrected them likewise. That changed their energies by −0.06 eV at +3, −0.10 eV at +2, −0.18 eV at +1, −0.09 eV at 0 and −0.08 eV at −1. The results include those changes, while the structures, the relaxation that follows a capture and any other state's energy are the first cell's. Counting from the valence-band top, the first cell alone gave (+1/−1) at 0.76 eV. A still larger cell might move the formation energy by up to as much again, either way.", "The level (+1/−1) takes more than one electron at once, but there the charge 0 lies 0.05 eV higher, so near that a negative U isn't shown.", "At a charge of +1, its nearest Al (at first 2.47 Å away) moves about 0.55 Å outwards, and its 3 nearest In (at first 2.63 Å away) move by 0.2 to 0.5 Å inwards. At a charge of −1, its nearest Al (at first 2.47 Å away) moves about 0.1 Å inwards, and its 3 nearest In (at first 2.63 Å away) move by 0.4 to 0.7 Å inwards.", "At a charge of +3 it or the atoms near it can rearrange, but the best such structure that was found misses being stable by 0.15 eV where it comes nearest: its nearest Al (at first 2.47 Å away) moves about 0.6 Å outwards, and its 3 nearest In (at first 2.63 Å away) move about 0.5 Å outwards.", "These energies put the crystal 8 meV per atom above its competing phases of other formulas, which is within the functional's error, so it is taken as level with them, which narrows the chemical potentials' range or fixes them.", "At a charge of −1 the defect can capture a hole from the valence-band top, which frees 0.76 eV. The atoms then move, by 11.3 amu^½ Å in mass-weighted distance, and give 0.38 eV to phonons, so the emission peaks at 0.38 eV. Of that relaxation, 0.03 eV is the correction for the cell's size, mostly for the ions' polarisation beyond it. The motion and its forces are only those within the cell. By the forces that set off that motion, the phonons' mean energy is 12 meV, and so the Huang–Rhys factor is 31. That makes the band 0.16 eV wide at half its height in the cold, and 0.33 eV at 300 K. The two states' parabolas cross 0.10 eV up, which is the classical barrier to capture without light. Any error in HSE06's gap passes into these energies. This capture is at the level (0/−1), 0.76 eV above the valence-band top and 0.27 eV below the conduction-band bottom. That isn't among the levels above, since the state at a charge of 0 misses being stable by 0.05 eV where it comes nearest. In that state, with one unpaired electron and 45% of the atoms' spin on two In, its nearest Al (at first 2.47 Å away) moves about 0.55 Å outwards, and its 3 nearest In (at first 2.63 Å away) move by 0.3 to 0.6 Å inwards. Stiff modes rule the phonons' mean energy, so the Huang–Rhys factor is a lower bound. In our tests in GaN, this method's emission peaks were 0.15 to 0.9 eV too low.", "With the Fermi level at the valence-band top, the formation energy is 6.34 eV at a charge of −3. By these runs that charge is never stable, and in a larger cell the defect may not keep it.", "The remaining notes are on the crystal's structure and ground state.", "At its size, the gap in r²SCAN+rVV10 is typically 20 to 40% too narrow, by our tests, and can be under half the real one."]}, "run_times": {"this_property": ["Our DFT code, r²SCAN single point, 2 runs (8 atoms): 5 s (54 k-points) and 7 s (256 k-points) on 4 vCPUs (AMD EPYC).", "Our DFT code, r²SCAN single point with band energies, 3 runs (8 atoms): from 3 s (5×5×5 k-mesh, bands at 4 k-points) to 12 s (108 k-points, bands at 51 k-points) on 4 vCPUs (AMD EPYC), summing to 20 s.", "Our DFT code, HSE06 single point (8 atoms, 5×5×5 k-mesh): 27 s on 16 vCPUs (AMD EPYC).", "Our DFT code, r²SCAN DFPT Γ-point phonons, permittivity and Born charges with their ground state (8 atoms, 256 k-points, 256-point k-mesh for the density and further k-points of its own for the field's response): 51 s on 16 vCPUs (AMD EPYC).", "pydefect, finite-size charge corrections, 27 runs: 2 to 4 s each on 4 vCPUs, summing to 69 s.", "Its runs, timed or not, include those on the perfect crystal, and any on an element, but not those behind its hull of competing phases."]}}